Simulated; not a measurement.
{"formula": "C3H7NO4", "space_group": "Pna2_1", "property": "relaxed structure and formation energy", "method": {"name": "r²SCAN+rVV10", "program": "dft", "known_error": "On molecular and organic crystals with hydrogen in our tests, none with a Hubbard U, it put 14 formation energies 0.1 eV per atom below their measured enthalpies, and made volumes 5% too small, on average. Its competing phases and elements may have used any of our builds. Put on one zero, their energies agreed within 0.13 meV per atom in nine of ten, but about one magnetic run in fifty ended in another state."}, "notes": ["The hull is built from a list of measured and predicted phases of these elements, in the same method. Most of those were relaxed by a learned potential and then loosely by DFT, which in a few left the potential's cell as it was.", "The formation energy leaves out zero-point energy, which matters with so much hydrogen.", "The cohesive energy is relative to free atoms, and not to free molecules.", "An organic compound can lie far above the hull and still keep, since its bonds change only over high barriers.", "The groups are judged by their atoms' distances, and leave out bonds to metals.", "A label such as C1 counts that element's sites, in the structure's order.", "The formation energy is relative to graphite, H₂ molecules, O₂ molecules and N₂ molecules.", "Our list of phases has no other structure of this formula, so none was compared.", "In a crystal of molecules, the gap in r²SCAN+rVV10 was typically 35 to 45% narrower than by G₀W₀ in our tests."], "structure": {"cell": {"a": 10.227, "b": 6.191, "c": 8.189}, "sites": [["C", "4a", 0.0488, 0.1208, 0], ["C", "4a", 0.1857, 0.1407, 0.0694], ["C", "4a", 0.2386, 0.9263, 0.1319], ["H", "4a", 0.0176, 0.9488, 0.59], ["H", "4a", 0.0455, 0.3787, 0.8594], ["H", "4a", 0.0538, 0.0125, 0.895], ["H", "4a", 0.0783, 0.5089, 0.5965], ["H", "4a", 0.1797, 0.8702, 0.2348], ["H", "4a", 0.2299, 0.8086, 0.0329], ["H", "4a", 0.2468, 0.7111, 0.4812], ["O", "4a", -0.0028, 0.325, 0.955], ["O", "4a", 0.1051, 0.2624, 0.3202], ["O", "4a", 0.1305, 0.4454, 0.6854], ["O", "4a", 0.2407, 0.9492, 0.7076], ["N", "4a", 0.183, 0.2972, 0.21]], "relaxed_in": "r²SCAN+rVV10", "before_relaxation": {"source": "a measured one from the Crystallography Open Database", "space_group": "Pna2_1", "cell": {"a": 10.331, "b": 6.322, "c": 8.52}, "sites": [["C", "4a", 0.0567, 0.1246, 0], ["C", "4a", 0.191, 0.139, 0.07], ["C", "4a", 0.2415, 0.929, 0.1296], ["H", "4a", 0.001, 0.9415, 0.5752], ["H", "4a", 0.055, 0.39, 0.8806], ["H", "4a", 0.0595, 0.0359, 0.9071], ["H", "4a", 0.082, 0.493, 0.6126], ["H", "4a", 0.1862, 0.8793, 0.2139], ["H", "4a", 0.2381, 0.8258, 0.0455], ["H", "4a", 0.2493, 0.694, 0.4905], ["O", "4a", 0.0079, 0.3253, 0.9593], ["O", "4a", 0.1124, 0.2518, 0.3121], ["O", "4a", 0.1304, 0.4454, 0.6849], ["O", "4a", 0.2428, 0.9432, 0.7018], ["N", "4a", 0.1864, 0.2897, 0.2053]]}}, "values": {"formation_energy_eV_per_atom": -0.447, "energy_above_hull_meV_per_atom": 410, "cohesive_energy_eV_per_atom": 4.16, "band_gap_eV": 3.48, "gap_is_direct": false, "least_direct_gap_eV": 3.51, "density_g_per_cm3": 1.55, "volume_Å3_per_atom": 8.64, "magnetic_order": "none", "covalent_groups_of_non_metals_per_formula_unit": {"C3H7NO4": 1}, "dimensions_of_bonding": 0, "is_polar": true, "nearest_neighbours_Å": {"H–O": 0.98, "C–H": 1.09, "O–N": 1.22}, "neighbours": {"C1 and C3": "2 H at 1.09 Å (108 to 109° apart), 1 O at 1.41 to 1.42 Å and 1 C at 1.52 Å (O–C–C 112°)", "C2": "1 H at 1.09 Å, 1 N at 1.50 Å and 2 C at 1.52 Å", "H1, H3, H5, H6 and H7": "1 C at 1.09 Å", "H2 and H4": "1 O at 0.98 to 0.99 Å, facing 1 O at 1.72 to 1.73 Å (O–H···O 167 to 174°)", "O1 and O3": "1 H at 0.98 to 0.99 Å and 1 C at 1.41 to 1.42 Å", "O2 and O4": "1 N at 1.22 Å", "N": "2 O at 1.22 Å (124° apart) and 1 C at 1.50 Å"}, "lowest_mixture_of_other_formulas": [{"formula": "NH4HCO3", "space_group": "Pccn", "share_of_atoms": 0.667, "formation_energy_eV_per_atom": -0.965, "structure_is_from": "the Materials Project"}, {"formula": "H2O", "space_group": "R-3", "share_of_atoms": 0.2, "formation_energy_eV_per_atom": -1.067, "structure_is_from": "the Materials Project"}, {"formula": "C", "share_of_atoms": 0.133}], "energy_above_that_mixture_meV_per_atom": 410}, "measured": ["Measured at 294 K: a = 10.331 Å, b = 6.322 Å and c = 8.520 Å (Acta Crystallographica E, 2006; COD 2209542). The relaxed volume is 6.8% smaller. In the measured cell, the relaxed fractional coordinates put every atom but H within 0.13 Å of its measured place, and every H within 0.24 Å. A measured place of H is often rough, above all where it was found with X-rays, which hardly see H and put it too near the atom that it is bonded to.", "Measured: volume 9.27 Å³/atom (294 K, diffraction)."], "notes_on_the_results": {"notes": ["DFT reaches this structure both by itself and after a learned potential has taken the relaxation's first steps. No distortion of lower symmetry was looked for, except any that an order of spins or orbitals brings, so the crystal may be unstable against one.", "Its volume ends 7% smaller than in the measured structure from which it began. The calculation leaves out thermal and zero-point expansion.", "The strongest bonds, judged by their lengths, form separate C₃H₇O₄N groups, and the shortest contact between those is H–O at 1.72 Å. Between atoms other than H it is O–O at 2.70 Å.", "The relaxed crystal is itself among the listed phases, and the Materials Project or the COD lists a sample in its space group.", "No moments survive from a start with parallel spins.", "The band gap is indirect, from a point near k = (0.36, 0, 0) to Γ. At their nearest, the two edges' k-points lie 0.22 Å⁻¹ apart. The least direct gap lies at Γ. Here k is in the reciprocal axes of the conventional cell."]}, "run_times": {"relaxation_and_ground_state": ["The learned potential PET-MAD, first guess at the structure, which DFT may not use (60 atoms): 34 s on 4 vCPUs (AMD EPYC).", "r²SCAN+rVV10 single point, 2 runs (60 atoms, 24 k-points, spin-polarised): 16 to 19 s each on 16 vCPUs (AMD EPYC).", "r²SCAN+rVV10 relaxation, 4 runs (60 atoms): from 14 s (12 k-points, 5 steps) to 38 s (24 k-points, 14 steps) on 16 vCPUs (AMD EPYC), summing to 93 s.", "r²SCAN+rVV10 single point with band energies, 3 runs (60 atoms, 24 k-points): from 12 s (bands at 7 k-points) to 28 s (bands at 44 k-points) on 16 vCPUs (AMD EPYC), summing to 55 s.", "Together these used 51 vCPU-minutes."]}}